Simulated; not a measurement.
{"material": "amorphous Ho₀.₆Al₀.₄O₁.₅ on GaN", "family": "amorphous insulators on GaN and silicon carbide", "design": {"channel": "GaN", "host": "Ho", "guest": "Al", "share": 0.4, "nitrogen": 0}, "what": "one periodic stack of amorphous Ho₀.₆Al₀.₄O₁.₅ and GaN(0001), with two interfaces", "formula": "Al18Ga120Ho26H18N120O75", "method": "Quenched from the melt with the learned potential PET-MAD, and partly relaxed in r²SCAN (our DFT code) with the channel's inner planes held. The barriers use this stack's line-up, HSE06 edges for the channel, and dielectric-dependent PBE0 edges for the vibrating glass. The channel is two mirrored halves, whose backs are capped with hydrogen and face each other across a gap.", "check_against_measurements": {"summary": "Barriers for holes were compared with 18 photoemission values from three groups, mostly of simple oxides on GaN. A change of insulator within one group's values was 0.63 eV off, against 1.03 eV for predicting no change, but among the metal oxides alone it was hardly better than predicting no change. Barriers for electrons failed the same check (1.6 eV off, no better than no change), and oxynitrides, the interface's own dipole and the other properties are unchecked.", "properties": {"barrier for holes": {"bar": "missed, with an error in a change of 0.63 eV, where 0.5 was allowed and predicting no change gives 1.03", "least_change_taken_as_resolved": "0.65 eV"}}, "failed": {"barrier for electrons": "an error in a change of 1.63 eV, against a bar of 0.50 and 1.60 for predicting no change"}}, "known_limit": "Against 12 measured cases on GaN and SiC, ten of this method's conduction edges were within about 0.8 eV, as often high as low. MgO's was about 3 eV too low, and that of an oxide of Al and Ti 1.5 eV too high. So a change in the barrier for electrons between insulators was no better than predicting none. Where our DFT code holds a lanthanide's 4f shell in the core, it uses pslibrary's PAW files with an added f projector. That projector was set by agreement with VASP, so a repeat in VASP isn't wholly independent.", "caveats": ["The learned potential treated Ho as Y. DFT has Ho with its 4f shell in the core, so the edges leave out any 4f levels.", "By our own rule, a cell is partly crystallised if its cations' strongest Bragg peak is over half a perfect crystal's. Glassy ones have 0.15 to 0.4 of it, and some lie between.", "The hybrid's gaps of these glasses can miss those of real films by about 2 eV either way. Silica's is 9.9 eV against a measured 8.9 (Afanas'ev and Stesmans, 2000), and MgO's barriers on GaN are 2.3 eV for holes and 0.1 for electrons, against a measured 1.2 and 2.8 (Supardan and colleagues, 2019)."], "quench_ps": 13.8, "partly_crystallised": false, "strongest_bragg_peak_of_the_cations": 0.245, "barriers_ev": {"electrons": 1.652, "holes": 1.335}, "r2scan_gap_at_one_k_point_ev": 2.186, "largest_force_left_ev_angstrom": 0.037, "structure_from_learned_potential": {"lattice_angstrom": [[9.567, 5.524, 0.0], [-9.567, 5.524, 0.0], [0.0, 0.0, 45.999]], "sites_fractional": [["Ga", 0.9982, 0.5003, 0.6107], ["Ga", 0.1656, 0.8317, 0.6099], ["Ga", 0.9981, 0.9938, 0.6122], ["Ga", 0.1649, 0.3314, 0.6114], ["Ga", 0.3285, 0.6632, 0.6118], ["Ga", 0.3337, 0.1664, 0.6108], ["Ga", 0.4988, 0.497, 0.6091], ["Ga", 0.6636, 0.8273, 0.6084], ["Ga", 0.5047, 0.9999, 0.61], ["Ga", 0.6702, 0.3342, 0.6085], ["Ga", 0.8273, 0.6607, 0.6103], ["Ga", 0.8322, 0.165, 0.6078], ["N", 0.1657, 0.666, 0.5964], ["N", 0.3346, 0.9983, 0.5971], ["N", 0.1632, 0.1622, 0.5974], ["N", 0.3306, 0.4977, 0.5967], ["N", 0.4962, 0.8298, 0.5964], ["N", 0.4998, 0.3305, 0.5959], ["N", 0.6645, 0.6626, 0.5949], ["N", 0.8341, 0.9969, 0.5967], ["N", 0.6665, 0.1654, 0.5947], ["N", 0.8348, 0.5003, 0.5952], ["N", 0.9982, 0.8306, 0.5966], ["N", 0.9996, 0.3332, 0.5962], ["Ga", 0.1668, 0.6665, 0.5539], ["Ga", 0.3336, 0.9999, 0.5541], ["Ga", 0.1658, 0.1659, 0.5544], ["Ga", 0.3327, 0.4999, 0.5541], ["Ga", 0.4989, 0.8326, 0.5538], ["Ga", 0.4998, 0.3328, 0.5535], ["Ga", 0.6667, 0.6659, 0.5531], ["Ga", 0.8342, 0.9995, 0.5537], ["Ga", 0.6663, 0.1664, 0.5529], ["Ga", 0.8341, 0.5005, 0.5533], ["Ga", 0.9997, 0.8332, 0.554], ["Ga", 0.0006, 0.334, 0.5538], ["N", 0.0, 0.5, 0.5396], ["N", 0.1667, 0.8333, 0.5396], ["N", 0.0, 0.0, 0.5396], ["N", 0.1667, 0.3333, 0.5396], ["N", 0.3333, 0.6667, 0.5396], ["N", 0.3333, 0.1667, 0.5396], ["N", 0.5, 0.5, 0.5396], ["N", 0.6667, 0.8333, 0.5396], ["N", 0.5, 0.0, 0.5396], ["N", 0.6667, 0.3333, 0.5396], ["N", 0.8333, 0.6667, 0.5396], ["N", 0.8333, 0.1667, 0.5396], ["Ga", 0.0, 0.5, 0.497], ["Ga", 0.1667, 0.8333, 0.497], ["Ga", 0.0, 0.0, 0.497], ["Ga", 0.1667, 0.3333, 0.497], ["Ga", 0.3333, 0.6667, 0.497], ["Ga", 0.3333, 0.1667, 0.497], ["Ga", 0.5, 0.5, 0.497], ["Ga", 0.6667, 0.8333, 0.497], ["Ga", 0.5, 0.0, 0.497], ["Ga", 0.6667, 0.3333, 0.497], ["Ga", 0.8333, 0.6667, 0.497], ["Ga", 0.8333, 0.1667, 0.497], ["N", 0.1667, 0.6667, 0.4831], ["N", 0.3333, 1.0, 0.4831], ["N", 0.1667, 0.1667, 0.4831], ["N", 0.3333, 0.5, 0.4831], ["N", 0.5, 0.8333, 0.4831], ["N", 0.5, 0.3333, 0.4831], ["N", 0.6667, 0.6667, 0.4831], ["N", 0.8333, 1.0, 0.4831], ["N", 0.6667, 0.1667, 0.4831], ["N", 0.8333, 0.5, 0.4831], ["N", 0.0, 0.8333, 0.4831], ["N", 1.0, 0.3333, 0.4831], ["Ga", 0.1667, 0.6667, 0.4406], ["Ga", 0.3333, 1.0, 0.4406], ["Ga", 0.1667, 0.1667, 0.4406], ["Ga", 0.3333, 0.5, 0.4406], ["Ga", 0.5, 0.8333, 0.4406], ["Ga", 0.5, 0.3333, 0.4406], ["Ga", 0.6667, 0.6667, 0.4406], ["Ga", 0.8333, 1.0, 0.4406], ["Ga", 0.6667, 0.1667, 0.4406], ["Ga", 0.8333, 0.5, 0.4406], ["Ga", 0.0, 0.8333, 0.4406], ["Ga", 1.0, 0.3333, 0.4406], ["N", 0.0, 0.5, 0.4267], ["N", 0.1667, 0.8333, 0.4267], ["N", 0.0, 0.0, 0.4267], ["N", 0.1667, 0.3333, 0.4267], ["N", 0.3333, 0.6667, 0.4267], ["N", 0.3333, 0.1667, 0.4267], ["N", 0.5, 0.5, 0.4267], ["N", 0.6667, 0.8333, 0.4267], ["N", 0.5, 0.0, 0.4267], ["N", 0.6667, 0.3333, 0.4267], ["N", 0.8333, 0.6667, 0.4267], ["N", 0.8333, 0.1667, 0.4267], ["Ga", 0.0, 0.5, 0.3841], ["Ga", 0.1667, 0.8333, 0.3841], ["Ga", 0.0, 0.0, 0.3841], ["Ga", 0.1667, 0.3333, 0.3841], ["Ga", 0.3333, 0.6667, 0.3841], ["Ga", 0.3333, 0.1667, 0.3841], ["Ga", 0.5, 0.5, 0.3841], ["Ga", 0.6667, 0.8333, 0.3841], ["Ga", 0.5, 0.0, 0.3841], ["Ga", 0.6667, 0.3333, 0.3841], ["Ga", 0.8333, 0.6667, 0.3841], ["Ga", 0.8333, 0.1667, 0.3841], ["N", 0.1667, 0.6667, 0.3702], ["N", 0.3333, 1.0, 0.3702], ["N", 0.1667, 0.1667, 0.3702], ["N", 0.3333, 0.5, 0.3702], ["N", 0.5, 0.8333, 0.3702], ["N", 0.5, 0.3333, 0.3702], ["N", 0.6667, 0.6667, 0.3702], ["N", 0.8333, 1.0, 0.3702], ["N", 0.6667, 0.1667, 0.3702], ["N", 0.8333, 0.5, 0.3702], ["N", 0.0, 0.8333, 0.3702], ["N", 1.0, 0.3333, 0.3702], ["H", 0.3333, 1.0, 0.348], ["H", 0.1667, 0.1667, 0.348], ["H", 0.3333, 0.5, 0.348], ["H", 0.5, 0.8333, 0.348], ["H", 0.6667, 0.6667, 0.348], ["H", 0.6667, 0.1667, 0.348], ["H", 0.8333, 0.5, 0.348], ["H", 0.0, 0.8333, 0.348], ["H", 1.0, 0.3333, 0.348], ["Ga", 0.0105, 0.5046, 0.9986], ["Ga", 0.1762, 0.8396, 0.9986], ["Ga", 0.0044, 0.0047, 0.9982], ["Ga", 0.1667, 0.3302, 0.9977], ["Ga", 0.3395, 0.6718, 0.9996], ["Ga", 0.3394, 0.1715, 0.9991], ["Ga", 0.504, 0.5054, 0.0037], ["Ga", 0.6723, 0.8364, 0.0053], ["Ga", 0.5067, 0.0044, 0.0016], ["Ga", 0.6713, 0.3395, 0.0013], ["Ga", 0.8414, 0.6715, 0.9997], ["Ga", 0.836, 0.167, 0.001], ["N", 0.1728, 0.6721, 0.0132], ["N", 0.3396, 0.005, 0.0135], ["N", 0.1723, 0.1692, 0.0133], ["N", 0.3329, 0.5018, 0.013], ["N", 0.5025, 0.8355, 0.0154], ["N", 0.5042, 0.3377, 0.0151], ["N", 0.674, 0.6693, 0.0157], ["N", 0.8401, 0.0045, 0.0152], ["N", 0.6705, 0.1718, 0.0144], ["N", 0.8425, 0.5051, 0.0132], ["N", 0.0087, 0.8383, 0.0128], ["N", 0.0029, 0.3345, 0.0134], ["Ga", 0.1671, 0.6676, 0.0559], ["Ga", 0.3335, 0.0007, 0.0562], ["Ga", 0.1674, 0.1672, 0.0557], ["Ga", 0.3319, 0.4998, 0.0562], ["Ga", 0.4991, 0.8331, 0.0574], ["Ga", 0.5001, 0.3328, 0.057], ["Ga", 0.6682, 0.6665, 0.0577], ["Ga", 0.8358, 0.0017, 0.0572], ["Ga", 0.6673, 0.1673, 0.0568], ["Ga", 0.8352, 0.5011, 0.056], ["Ga", 0.0016, 0.8346, 0.0556], ["Ga", 0.0009, 0.3339, 0.056], ["N", 0.0, 0.5, 0.0704], ["N", 0.1667, 0.8333, 0.0704], ["N", 0.0, 0.0, 0.0704], ["N", 0.1667, 0.3333, 0.0704], ["N", 0.3333, 0.6667, 0.0704], ["N", 0.3333, 0.1667, 0.0704], ["N", 0.5, 0.5, 0.0704], ["N", 0.6667, 0.8333, 0.0704], ["N", 0.5, 0.0, 0.0704], ["N", 0.6667, 0.3333, 0.0704], ["N", 0.8333, 0.6667, 0.0704], ["N", 0.8333, 0.1667, 0.0704], ["Ga", 0.0, 0.5, 0.1129], ["Ga", 0.1667, 0.8333, 0.1129], ["Ga", 0.0, 0.0, 0.1129], ["Ga", 0.1667, 0.3333, 0.1129], ["Ga", 0.3333, 0.6667, 0.1129], ["Ga", 0.3333, 0.1667, 0.1129], ["Ga", 0.5, 0.5, 0.1129], ["Ga", 0.6667, 0.8333, 0.1129], ["Ga", 0.5, 0.0, 0.1129], ["Ga", 0.6667, 0.3333, 0.1129], ["Ga", 0.8333, 0.6667, 0.1129], ["Ga", 0.8333, 0.1667, 0.1129], ["N", 0.1667, 0.6667, 0.1268], ["N", 0.3333, 1.0, 0.1268], ["N", 0.1667, 0.1667, 0.1268], ["N", 0.3333, 0.5, 0.1268], ["N", 0.5, 0.8333, 0.1268], ["N", 0.5, 0.3333, 0.1268], ["N", 0.6667, 0.6667, 0.1268], ["N", 0.8333, 1.0, 0.1268], ["N", 0.6667, 0.1667, 0.1268], ["N", 0.8333, 0.5, 0.1268], ["N", 0.0, 0.8333, 0.1268], ["N", 1.0, 0.3333, 0.1268], ["Ga", 0.1667, 0.6667, 0.1694], ["Ga", 0.3333, 1.0, 0.1694], ["Ga", 0.1667, 0.1667, 0.1694], ["Ga", 0.3333, 0.5, 0.1694], ["Ga", 0.5, 0.8333, 0.1694], ["Ga", 0.5, 0.3333, 0.1694], ["Ga", 0.6667, 0.6667, 0.1694], ["Ga", 0.8333, 1.0, 0.1694], ["Ga", 0.6667, 0.1667, 0.1694], ["Ga", 0.8333, 0.5, 0.1694], ["Ga", 0.0, 0.8333, 0.1694], ["Ga", 1.0, 0.3333, 0.1694], ["N", 0.0, 0.5, 0.1833], ["N", 0.1667, 0.8333, 0.1833], ["N", 0.0, 0.0, 0.1833], ["N", 0.1667, 0.3333, 0.1833], ["N", 0.3333, 0.6667, 0.1833], ["N", 0.3333, 0.1667, 0.1833], ["N", 0.5, 0.5, 0.1833], ["N", 0.6667, 0.8333, 0.1833], ["N", 0.5, 0.0, 0.1833], ["N", 0.6667, 0.3333, 0.1833], ["N", 0.8333, 0.6667, 0.1833], ["N", 0.8333, 0.1667, 0.1833], ["Ga", 0.0, 0.5, 0.2258], ["Ga", 0.1667, 0.8333, 0.2258], ["Ga", 0.0, 0.0, 0.2258], ["Ga", 0.1667, 0.3333, 0.2258], ["Ga", 0.3333, 0.6667, 0.2258], ["Ga", 0.3333, 0.1667, 0.2258], ["Ga", 0.5, 0.5, 0.2258], ["Ga", 0.6667, 0.8333, 0.2258], ["Ga", 0.5, 0.0, 0.2258], ["Ga", 0.6667, 0.3333, 0.2258], ["Ga", 0.8333, 0.6667, 0.2258], ["Ga", 0.8333, 0.1667, 0.2258], ["N", 0.1667, 0.6667, 0.2398], ["N", 0.3333, 1.0, 0.2398], ["N", 0.1667, 0.1667, 0.2398], ["N", 0.3333, 0.5, 0.2398], ["N", 0.5, 0.8333, 0.2398], ["N", 0.5, 0.3333, 0.2398], ["N", 0.6667, 0.6667, 0.2398], ["N", 0.8333, 1.0, 0.2398], ["N", 0.6667, 0.1667, 0.2398], ["N", 0.8333, 0.5, 0.2398], ["N", 0.0, 0.8333, 0.2398], ["N", 1.0, 0.3333, 0.2398], ["H", 0.3333, 1.0, 0.2619], ["H", 0.1667, 0.1667, 0.2619], ["H", 0.3333, 0.5, 0.2619], ["H", 0.5, 0.8333, 0.2619], ["H", 0.6667, 0.6667, 0.2619], ["H", 0.6667, 0.1667, 0.2619], ["H", 0.8333, 0.5, 0.2619], ["H", 0.0, 0.8333, 0.2619], ["H", 1.0, 0.3333, 0.2619], ["O", 0.9003, 0.8371, 0.814], ["Al", 0.3589, 0.3793, 0.7418], ["O", 0.8141, 0.1588, 0.6487], ["Al", 0.5577, 0.943, 0.8835], ["O", 0.5598, 0.4714, 0.8498], ["O", 0.136, 0.0025, 0.78], ["O", 0.7041, 0.3768, 0.7405], ["O", 0.9015, 0.3047, 0.8451], ["O", 0.6936, 0.338, 0.6482], ["O", 0.219, 0.3642, 0.8947], ["O", 0.5573, 0.21, 0.6934], ["O", 0.2069, 0.9086, 0.8367], ["O", 0.2734, 0.4348, 0.8185], ["O", 0.384, 0.2033, 0.9603], ["Ho", 0.3461, 0.3174, 0.8652], ["O", 0.1561, 0.3229, 0.9581], ["O", 0.4017, 0.1596, 0.867], ["Ho", 0.8004, 0.9825, 0.6761], ["O", 0.6561, 0.8175, 0.6482], ["Al", 0.0899, 0.5299, 0.7554], ["O", 0.6686, 0.8306, 0.965], ["O", 0.1521, 0.6281, 0.8338], ["O", 0.9151, 0.248, 0.9048], ["O", 0.6628, 0.6803, 0.9129], ["O", 0.5322, 0.5221, 0.9631], ["Ho", 0.626, 0.7175, 0.7466], ["Al", 0.488, 0.881, 0.7228], ["O", 0.5247, 0.8422, 0.7577], ["O", 0.9913, 0.1476, 0.6995], ["Ho", 0.6869, 0.6533, 0.822], ["O", 0.4235, 0.5363, 0.7609], ["O", 0.4992, 0.0419, 0.7353], ["Al", 0.6599, 0.2083, 0.726], ["Ho", 0.4929, 0.6586, 0.6735], ["O", 0.1637, 0.5765, 0.893], ["O", 0.1885, 0.0691, 0.9107], ["Ho", 0.0531, 0.1613, 0.921], ["O", 0.1477, 0.1599, 0.8431], ["O", 0.5174, 0.7065, 0.8101], ["Al", 0.6692, 0.1857, 0.6657], ["O", 0.4292, 0.2891, 0.7635], ["O", 0.5047, 0.4991, 0.6491], ["O", 0.5168, 0.9804, 0.9609], ["O", 0.6278, 0.0142, 0.8091], ["Ho", 0.9868, 0.3299, 0.6758], ["O", 0.1466, 0.3163, 0.6513], ["Ho", 0.1663, 0.217, 0.7979], ["Al", 0.5562, 0.0022, 0.7726], ["Al", 0.5604, 0.8592, 0.8296], ["O", 0.8526, 0.8284, 0.7525], ["O", 0.9793, 0.9581, 0.6547], ["Al", 0.6128, 0.3763, 0.7732], ["O", 0.0278, 0.5006, 0.9586], ["O", 0.1519, 0.8326, 0.6515], ["O", 0.3871, 0.3839, 0.7043], ["O", 0.3454, 0.6914, 0.9585], ["O", 0.6561, 0.9277, 0.9124], ["O", 0.3944, 0.9015, 0.9079], ["Al", 0.9788, 0.7971, 0.6647], ["O", 0.6867, 0.5586, 0.7786], ["Ho", 0.3096, 0.0655, 0.7509], ["O", 0.0031, 0.011, 0.9591], ["Ho", 0.214, 0.5043, 0.9308], ["Ho", 0.3944, 0.1182, 0.9124], ["O", 0.437, 0.8764, 0.8515], ["Ho", 0.9551, 0.2018, 0.7433], ["Ho", 0.8101, 0.2419, 0.8018], ["O", 0.6517, 0.8665, 0.8612], ["O", 0.9162, 0.9525, 0.8989], ["O", 0.0121, 0.5033, 0.6507], ["O", 0.0464, 0.7851, 0.8898], ["O", 0.9933, 0.7273, 0.6984], ["Ho", 0.5991, 0.428, 0.6802], ["Al", 0.9514, 0.9311, 0.7817], ["O", 0.8027, 0.1425, 0.9609], ["Ho", 0.2147, 0.7691, 0.8713], ["Al", 0.5201, 0.3665, 0.9491], ["Ho", 0.124, 0.441, 0.8552], ["O", 0.1814, 0.2721, 0.7498], ["O", 0.321, 0.6607, 0.6523], ["Al", 0.805, 0.2581, 0.8775], ["O", 0.2454, 0.6276, 0.7763], ["O", 0.0749, 0.4802, 0.717], ["Al", 0.3571, 0.8463, 0.9448], ["O", 0.3861, 0.9696, 0.7867], ["O", 0.6118, 0.8469, 0.7056], ["Ho", 0.4568, 0.0765, 0.8316], ["O", 0.7922, 0.7285, 0.8643], ["O", 0.6695, 0.3562, 0.9608], ["O", 0.3378, 0.8171, 0.7028], ["O", 0.0265, 0.6471, 0.7626], ["Ho", 0.1757, 0.7704, 0.7988], ["O", 0.6329, 0.1194, 0.8735], ["O", 0.2362, 0.0507, 0.7082], ["Ho", 0.0264, 0.925, 0.8562], ["Ho", 0.8577, 0.635, 0.7365], ["Ho", 0.0285, 0.8609, 0.9309], ["Al", 0.3556, 0.5757, 0.7925], ["Ho", 0.844, 0.3461, 0.9374], ["O", 0.5315, 0.0277, 0.6504], ["Ho", 0.1473, 0.6612, 0.6823], ["O", 0.7265, 0.1431, 0.7578], ["O", 0.7731, 0.1954, 0.6996], ["O", 0.9909, 0.3699, 0.774], ["Ho", 0.6943, 0.5228, 0.8867], ["Ho", 0.354, 0.0091, 0.6766], ["O", 0.6258, 0.2725, 0.8014], ["Al", 0.7424, 0.8307, 0.8892], ["O", 0.8286, 0.6588, 0.6498], ["O", 0.7883, 0.3935, 0.895], ["O", 0.2112, 0.8585, 0.9576], ["O", 0.5036, 0.3577, 0.9116], ["Al", 0.674, 0.6858, 0.9499], ["O", 0.6615, 0.6104, 0.7104], ["O", 0.8325, 0.6932, 0.9598], ["Al", 0.6723, 0.9773, 0.9481], ["O", 0.3299, 0.1629, 0.6508], ["O", 0.9447, 0.0914, 0.7848], ["Ho", 0.2039, 0.201, 0.6826]]}, "structure_after_r2scan": {"lattice_angstrom": [[9.567, 5.524, 0.0], [-9.567, 5.524, 0.0], [0.0, 0.0, 45.999]], "sites_fractional": [["Ga", 0.996, 0.4988, 0.6109], ["Ga", 0.1627, 0.8308, 0.6099], ["Ga", 0.996, 0.994, 0.6121], ["Ga", 0.1614, 0.3301, 0.6119], ["Ga", 0.3256, 0.6621, 0.6116], ["Ga", 0.3322, 0.1665, 0.6115], ["Ga", 0.496, 0.4971, 0.6094], ["Ga", 0.661, 0.8267, 0.6081], ["Ga", 0.5023, 0.9995, 0.6101], ["Ga", 0.667, 0.3351, 0.6095], ["Ga", 0.8265, 0.6621, 0.6096], ["Ga", 0.8295, 0.1658, 0.6084], ["N", 0.1628, 0.6654, 0.5965], ["N", 0.3322, 0.9983, 0.5975], ["N", 0.1622, 0.1622, 0.5977], ["N", 0.3271, 0.4961, 0.5967], ["N", 0.494, 0.8296, 0.5962], ["N", 0.4973, 0.3307, 0.5962], ["N", 0.6618, 0.6621, 0.5947], ["N", 0.8321, 0.9977, 0.5971], ["N", 0.6645, 0.1664, 0.5952], ["N", 0.8324, 0.4992, 0.5956], ["N", 0.9976, 0.8324, 0.5962], ["N", 0.9972, 0.3323, 0.5963], ["Ga", 0.1663, 0.6664, 0.554], ["Ga", 0.3333, 0.0, 0.5543], ["Ga", 0.1659, 0.1661, 0.5546], ["Ga", 0.3322, 0.4995, 0.5542], ["Ga", 0.4984, 0.8326, 0.5538], ["Ga", 0.4996, 0.3329, 0.5538], ["Ga", 0.6662, 0.6656, 0.553], ["Ga", 0.8341, 0.9998, 0.5539], ["Ga", 0.6662, 0.1669, 0.5532], ["Ga", 0.8337, 0.5, 0.5536], ["Ga", 0.9998, 0.8336, 0.5538], ["Ga", 0.0004, 0.3339, 0.5539], ["N", 0.0, 0.5, 0.5396], ["N", 0.1667, 0.8333, 0.5396], ["N", 0.0, 0.0, 0.5396], ["N", 0.1667, 0.3333, 0.5396], ["N", 0.3333, 0.6667, 0.5396], ["N", 0.3333, 0.1667, 0.5396], ["N", 0.5, 0.5, 0.5396], ["N", 0.6667, 0.8333, 0.5396], ["N", 0.5, 0.0, 0.5396], ["N", 0.6667, 0.3333, 0.5396], ["N", 0.8333, 0.6667, 0.5396], ["N", 0.8333, 0.1667, 0.5396], ["Ga", 0.0, 0.5, 0.497], ["Ga", 0.1667, 0.8333, 0.497], ["Ga", 0.0, 0.0, 0.497], ["Ga", 0.1667, 0.3333, 0.497], ["Ga", 0.3333, 0.6667, 0.497], ["Ga", 0.3333, 0.1667, 0.497], ["Ga", 0.5, 0.5, 0.497], ["Ga", 0.6667, 0.8333, 0.497], ["Ga", 0.5, 0.0, 0.497], ["Ga", 0.6667, 0.3333, 0.497], ["Ga", 0.8333, 0.6667, 0.497], ["Ga", 0.8333, 0.1667, 0.497], ["N", 0.1667, 0.6667, 0.4831], ["N", 0.3333, 1.0, 0.4831], ["N", 0.1667, 0.1667, 0.4831], ["N", 0.3333, 0.5, 0.4831], ["N", 0.5, 0.8333, 0.4831], ["N", 0.5, 0.3333, 0.4831], ["N", 0.6667, 0.6667, 0.4831], ["N", 0.8333, 1.0, 0.4831], ["N", 0.6667, 0.1667, 0.4831], ["N", 0.8333, 0.5, 0.4831], ["N", 0.0, 0.8333, 0.4831], ["N", 1.0, 0.3333, 0.4831], ["Ga", 0.1667, 0.6667, 0.4406], ["Ga", 0.3333, 1.0, 0.4406], ["Ga", 0.1667, 0.1667, 0.4406], ["Ga", 0.3333, 0.5, 0.4406], ["Ga", 0.5, 0.8333, 0.4406], ["Ga", 0.5, 0.3333, 0.4406], ["Ga", 0.6667, 0.6667, 0.4406], ["Ga", 0.8333, 1.0, 0.4406], ["Ga", 0.6667, 0.1667, 0.4406], ["Ga", 0.8333, 0.5, 0.4406], ["Ga", 0.0, 0.8333, 0.4406], ["Ga", 1.0, 0.3333, 0.4406], ["N", 0.0, 0.5, 0.4267], ["N", 0.1667, 0.8333, 0.4267], ["N", 0.0, 0.0, 0.4267], ["N", 0.1667, 0.3333, 0.4267], ["N", 0.3333, 0.6667, 0.4267], ["N", 0.3333, 0.1667, 0.4267], ["N", 0.5, 0.5, 0.4267], ["N", 0.6667, 0.8333, 0.4267], ["N", 0.5, 0.0, 0.4267], ["N", 0.6667, 0.3333, 0.4267], ["N", 0.8333, 0.6667, 0.4267], ["N", 0.8333, 0.1667, 0.4267], ["Ga", 0.0, 0.5, 0.3841], ["Ga", 0.1667, 0.8333, 0.3841], ["Ga", 0.0, 0.0, 0.3841], ["Ga", 0.1667, 0.3333, 0.3841], ["Ga", 0.3333, 0.6667, 0.3841], ["Ga", 0.3333, 0.1667, 0.3841], ["Ga", 0.5, 0.5, 0.3841], ["Ga", 0.6667, 0.8333, 0.3841], ["Ga", 0.5, 0.0, 0.3841], ["Ga", 0.6667, 0.3333, 0.3841], ["Ga", 0.8333, 0.6667, 0.3841], ["Ga", 0.8333, 0.1667, 0.3841], ["N", 0.1667, 0.6667, 0.3702], ["N", 0.3333, 1.0, 0.3702], ["N", 0.1667, 0.1667, 0.3702], ["N", 0.3333, 0.5, 0.3702], ["N", 0.5, 0.8333, 0.3702], ["N", 0.5, 0.3333, 0.3702], ["N", 0.6667, 0.6667, 0.3702], ["N", 0.8333, 1.0, 0.3702], ["N", 0.6667, 0.1667, 0.3702], ["N", 0.8333, 0.5, 0.3702], ["N", 0.0, 0.8333, 0.3702], ["N", 1.0, 0.3333, 0.3702], ["H", 0.3333, 1.0, 0.348], ["H", 0.1667, 0.1667, 0.348], ["H", 0.3333, 0.5, 0.348], ["H", 0.5, 0.8333, 0.348], ["H", 0.6667, 0.6667, 0.348], ["H", 0.6667, 0.1667, 0.348], ["H", 0.8333, 0.5, 0.348], ["H", 0.0, 0.8333, 0.348], ["H", 1.0, 0.3333, 0.348], ["Ga", 0.0077, 0.5021, 0.998], ["Ga", 0.1709, 0.8369, 0.9987], ["Ga", 0.0021, 0.0041, 0.9974], ["Ga", 0.1637, 0.3278, 0.9967], ["Ga", 0.3367, 0.6707, 0.999], ["Ga", 0.3371, 0.1687, 0.9982], ["Ga", 0.5014, 0.5028, 0.0032], ["Ga", 0.6698, 0.835, 0.0047], ["Ga", 0.5032, 0.0029, 0.0013], ["Ga", 0.6698, 0.338, 0.0006], ["Ga", 0.8385, 0.6705, 0.9993], ["Ga", 0.8331, 0.1651, 0.9997], ["N", 0.1699, 0.6697, 0.0131], ["N", 0.3363, 0.0026, 0.0134], ["N", 0.1707, 0.1679, 0.0127], ["N", 0.3306, 0.5004, 0.0124], ["N", 0.5003, 0.8343, 0.015], ["N", 0.5023, 0.3356, 0.0146], ["N", 0.6711, 0.6678, 0.0154], ["N", 0.8376, 0.0034, 0.0146], ["N", 0.6685, 0.1701, 0.0139], ["N", 0.8405, 0.5042, 0.0128], ["N", 0.005, 0.8374, 0.0127], ["N", 0.0003, 0.332, 0.0129], ["Ga", 0.1667, 0.6671, 0.0558], ["Ga", 0.3332, 0.0006, 0.0561], ["Ga", 0.1673, 0.1671, 0.0553], ["Ga", 0.3314, 0.4996, 0.0558], ["Ga", 0.4989, 0.833, 0.0571], ["Ga", 0.4998, 0.3326, 0.0567], ["Ga", 0.6679, 0.6664, 0.0574], ["Ga", 0.8356, 0.0018, 0.0567], ["Ga", 0.6672, 0.1672, 0.0565], ["Ga", 0.835, 0.501, 0.0558], ["Ga", 0.001, 0.8345, 0.0556], ["Ga", 0.0004, 0.3333, 0.0556], ["N", 0.0, 0.5, 0.0704], ["N", 0.1667, 0.8333, 0.0704], ["N", 0.0, 0.0, 0.0704], ["N", 0.1667, 0.3333, 0.0704], ["N", 0.3333, 0.6667, 0.0704], ["N", 0.3333, 0.1667, 0.0704], ["N", 0.5, 0.5, 0.0704], ["N", 0.6667, 0.8333, 0.0704], ["N", 0.5, 0.0, 0.0704], ["N", 0.6667, 0.3333, 0.0704], ["N", 0.8333, 0.6667, 0.0704], ["N", 0.8333, 0.1667, 0.0704], ["Ga", 0.0, 0.5, 0.1129], ["Ga", 0.1667, 0.8333, 0.1129], ["Ga", 0.0, 0.0, 0.1129], ["Ga", 0.1667, 0.3333, 0.1129], ["Ga", 0.3333, 0.6667, 0.1129], ["Ga", 0.3333, 0.1667, 0.1129], ["Ga", 0.5, 0.5, 0.1129], ["Ga", 0.6667, 0.8333, 0.1129], ["Ga", 0.5, 0.0, 0.1129], ["Ga", 0.6667, 0.3333, 0.1129], ["Ga", 0.8333, 0.6667, 0.1129], ["Ga", 0.8333, 0.1667, 0.1129], ["N", 0.1667, 0.6667, 0.1268], ["N", 0.3333, 1.0, 0.1268], ["N", 0.1667, 0.1667, 0.1268], ["N", 0.3333, 0.5, 0.1268], ["N", 0.5, 0.8333, 0.1268], ["N", 0.5, 0.3333, 0.1268], ["N", 0.6667, 0.6667, 0.1268], ["N", 0.8333, 1.0, 0.1268], ["N", 0.6667, 0.1667, 0.1268], ["N", 0.8333, 0.5, 0.1268], ["N", 0.0, 0.8333, 0.1268], ["N", 1.0, 0.3333, 0.1268], ["Ga", 0.1667, 0.6667, 0.1694], ["Ga", 0.3333, 1.0, 0.1694], ["Ga", 0.1667, 0.1667, 0.1694], ["Ga", 0.3333, 0.5, 0.1694], ["Ga", 0.5, 0.8333, 0.1694], ["Ga", 0.5, 0.3333, 0.1694], ["Ga", 0.6667, 0.6667, 0.1694], ["Ga", 0.8333, 1.0, 0.1694], ["Ga", 0.6667, 0.1667, 0.1694], ["Ga", 0.8333, 0.5, 0.1694], ["Ga", 0.0, 0.8333, 0.1694], ["Ga", 1.0, 0.3333, 0.1694], ["N", 0.0, 0.5, 0.1833], ["N", 0.1667, 0.8333, 0.1833], ["N", 0.0, 0.0, 0.1833], ["N", 0.1667, 0.3333, 0.1833], ["N", 0.3333, 0.6667, 0.1833], ["N", 0.3333, 0.1667, 0.1833], ["N", 0.5, 0.5, 0.1833], ["N", 0.6667, 0.8333, 0.1833], ["N", 0.5, 0.0, 0.1833], ["N", 0.6667, 0.3333, 0.1833], ["N", 0.8333, 0.6667, 0.1833], ["N", 0.8333, 0.1667, 0.1833], ["Ga", 0.0, 0.5, 0.2258], ["Ga", 0.1667, 0.8333, 0.2258], ["Ga", 0.0, 0.0, 0.2258], ["Ga", 0.1667, 0.3333, 0.2258], ["Ga", 0.3333, 0.6667, 0.2258], ["Ga", 0.3333, 0.1667, 0.2258], ["Ga", 0.5, 0.5, 0.2258], ["Ga", 0.6667, 0.8333, 0.2258], ["Ga", 0.5, 0.0, 0.2258], ["Ga", 0.6667, 0.3333, 0.2258], ["Ga", 0.8333, 0.6667, 0.2258], ["Ga", 0.8333, 0.1667, 0.2258], ["N", 0.1667, 0.6667, 0.2398], ["N", 0.3333, 1.0, 0.2398], ["N", 0.1667, 0.1667, 0.2398], ["N", 0.3333, 0.5, 0.2398], ["N", 0.5, 0.8333, 0.2398], ["N", 0.5, 0.3333, 0.2398], ["N", 0.6667, 0.6667, 0.2398], ["N", 0.8333, 1.0, 0.2398], ["N", 0.6667, 0.1667, 0.2398], ["N", 0.8333, 0.5, 0.2398], ["N", 0.0, 0.8333, 0.2398], ["N", 1.0, 0.3333, 0.2398], ["H", 0.3333, 1.0, 0.2619], ["H", 0.1667, 0.1667, 0.2619], ["H", 0.3333, 0.5, 0.2619], ["H", 0.5, 0.8333, 0.2619], ["H", 0.6667, 0.6667, 0.2619], ["H", 0.6667, 0.1667, 0.2619], ["H", 0.8333, 0.5, 0.2619], ["H", 0.0, 0.8333, 0.2619], ["H", 1.0, 0.3333, 0.2619], ["O", 0.8866, 0.8138, 0.8125], ["Al", 0.3226, 0.3609, 0.7423], ["O", 0.8069, 0.1603, 0.6493], ["Al", 0.5349, 0.9333, 0.884], ["O", 0.5446, 0.4688, 0.8492], ["O", 0.1137, 0.9946, 0.7789], ["O", 0.6763, 0.3628, 0.7407], ["O", 0.8693, 0.2909, 0.8439], ["O", 0.6739, 0.3341, 0.6495], ["O", 0.2046, 0.3574, 0.8933], ["O", 0.539, 0.1942, 0.694], ["O", 0.186, 0.8946, 0.837], ["O", 0.2477, 0.4159, 0.8198], ["O", 0.3795, 0.1962, 0.9592], ["Ho", 0.3222, 0.3162, 0.8607], ["O", 0.1493, 0.3172, 0.9569], ["O", 0.3805, 0.1606, 0.8638], ["Ho", 0.7885, 0.982, 0.6761], ["O", 0.6501, 0.8175, 0.6477], ["Al", 0.0627, 0.5147, 0.7556], ["O", 0.662, 0.8266, 0.9643], ["O", 0.1209, 0.6098, 0.8355], ["O", 0.9034, 0.2437, 0.902], ["O", 0.6526, 0.6753, 0.9125], ["O", 0.5294, 0.516, 0.9625], ["Ho", 0.6008, 0.6947, 0.7471], ["Al", 0.4761, 0.871, 0.7223], ["O", 0.5036, 0.8251, 0.7571], ["O", 0.9737, 0.1388, 0.7003], ["Ho", 0.6659, 0.6463, 0.8216], ["O", 0.394, 0.5207, 0.7609], ["O", 0.475, 0.0259, 0.7352], ["Al", 0.6383, 0.195, 0.7268], ["Ho", 0.4891, 0.6623, 0.6731], ["O", 0.1388, 0.5625, 0.8943], ["O", 0.1756, 0.0609, 0.9097], ["Ho", 0.0446, 0.1561, 0.9197], ["O", 0.1193, 0.1419, 0.8429], ["O", 0.4913, 0.6923, 0.8107], ["Al", 0.6592, 0.1842, 0.6664], ["O", 0.3968, 0.2708, 0.7625], ["O", 0.4947, 0.4985, 0.6492], ["O", 0.5066, 0.9752, 0.9605], ["O", 0.5971, 0.0008, 0.8093], ["Ho", 0.9793, 0.3258, 0.6774], ["O", 0.1297, 0.3023, 0.6514], ["Ho", 0.1291, 0.195, 0.7979], ["Al", 0.5265, 0.9814, 0.7727], ["Al", 0.5347, 0.8462, 0.83], ["O", 0.8298, 0.8057, 0.751], ["O", 0.9796, 0.9637, 0.6553], ["Al", 0.5803, 0.3632, 0.7726], ["O", 0.0221, 0.4921, 0.9579], ["O", 0.147, 0.8307, 0.6516], ["O", 0.3481, 0.3527, 0.705], ["O", 0.3351, 0.6884, 0.9578], ["O", 0.6367, 0.9174, 0.912], ["O", 0.3731, 0.894, 0.9077], ["Al", 0.9756, 0.7988, 0.6651], ["O", 0.6535, 0.5455, 0.7778], ["Ho", 0.286, 0.048, 0.7508], ["O", 0.9964, 0.0098, 0.9583], ["Ho", 0.2054, 0.4998, 0.9309], ["Ho", 0.3848, 0.1196, 0.9085], ["O", 0.4123, 0.8637, 0.8521], ["Ho", 0.9221, 0.1809, 0.7441], ["Ho", 0.7741, 0.2312, 0.8013], ["O", 0.6335, 0.8626, 0.8608], ["O", 0.902, 0.9474, 0.8985], ["O", 0.0042, 0.4957, 0.6508], ["O", 0.0236, 0.7731, 0.8895], ["O", 0.9801, 0.7191, 0.6983], ["Ho", 0.5481, 0.3962, 0.6819], ["Al", 0.9284, 0.9091, 0.7804], ["O", 0.7941, 0.1389, 0.9594], ["Ho", 0.1901, 0.7535, 0.8722], ["Al", 0.5166, 0.3592, 0.9485], ["Ho", 0.0887, 0.422, 0.8577], ["O", 0.1473, 0.2661, 0.7519], ["O", 0.3138, 0.6561, 0.6517], ["Al", 0.7795, 0.2479, 0.8771], ["O", 0.2137, 0.6071, 0.7782], ["O", 0.0594, 0.4792, 0.7166], ["Al", 0.3442, 0.8444, 0.9449], ["O", 0.3533, 0.9445, 0.786], ["O", 0.6063, 0.8453, 0.7055], ["Ho", 0.4205, 0.0543, 0.8308], ["O", 0.7732, 0.7261, 0.8633], ["O", 0.6681, 0.3527, 0.9601], ["O", 0.3317, 0.8075, 0.7006], ["O", 0.9993, 0.6327, 0.7625], ["Ho", 0.1434, 0.7482, 0.7998], ["O", 0.6042, 0.1113, 0.8759], ["O", 0.2164, 0.0314, 0.7077], ["Ho", 0.004, 0.9104, 0.856], ["Ho", 0.8355, 0.619, 0.7346], ["Ho", 0.0195, 0.8589, 0.9305], ["Al", 0.3285, 0.5576, 0.7934], ["Ho", 0.8387, 0.3432, 0.936], ["O", 0.5249, 0.0253, 0.6504], ["Ho", 0.135, 0.655, 0.6823], ["O", 0.6981, 0.1247, 0.7581], ["O", 0.76, 0.1915, 0.7006], ["O", 0.9526, 0.3523, 0.7726], ["Ho", 0.6794, 0.5187, 0.8858], ["Ho", 0.3459, 0.0007, 0.677], ["O", 0.59, 0.2549, 0.8002], ["Al", 0.7263, 0.8272, 0.889], ["O", 0.8301, 0.6692, 0.6484], ["O", 0.7756, 0.3903, 0.8944], ["O", 0.1958, 0.8506, 0.9578], ["O", 0.4991, 0.3534, 0.911], ["Al", 0.6679, 0.6813, 0.9495], ["O", 0.627, 0.589, 0.7097], ["O", 0.8282, 0.6927, 0.9593], ["Al", 0.6609, 0.9715, 0.9476], ["O", 0.3285, 0.164, 0.6519], ["O", 0.9124, 0.0642, 0.7836], ["Ho", 0.1734, 0.1725, 0.6817]]}, "definitions": "The barrier for holes is the channel's valence edge less the insulator's, and that for electrons is the insulator's conduction edge less the channel's. By our own rule, the glass's valence edge passes over one filled level for every 20 anions, which in oxides usually puts it 0.2 to 0.7 eV under the highest, and with nitrogen can put it further. Its conduction edge passes over up to as many empty levels that are spread over fewer than ten atoms.", "run_times": ["r²SCAN and HSE06 on the channel's crystal in our DFT code (4 atoms): 11 s on 16 vCPUs (Intel Xeon).", "melt, quench and vibrations of the glass with PET-MAD, 6 runs (105 atoms): 2,509 to 5,559 s each on 4 vCPUs (AMD EPYC).", "r²SCAN relaxation of the glass in our DFT code, 6 runs (105 atoms): 148 to 268 s each on 16 vCPUs (AMD EPYC, Intel Xeon).", "levels of the glass in our DFT code, once with HSE06 and twice with dielectric-dependent PBE0, 6 runs (105 atoms): 164 to 646 s each on 16 vCPUs (AMD EPYC, Intel Xeon).", "melt and quench of the insulator on the channel with PET-MAD, 10 runs (287 atoms): 1,121 to 1,244 s each on 16 vCPUs (AMD EPYC).", "r²SCAN relaxation of the stack in our DFT code, 10 runs (377 atoms): 334 to 867 s each on 16 vCPUs (AMD EPYC, Intel Xeon)."]}